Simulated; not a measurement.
{"formula": "GeNbTe4", "space_group": "Cmc2_1", "property": "band gap", "method": {"name": "HSE06, without phonons or spin–orbit coupling", "program": "dft", "known_error": "In our tests HSE06 closed several narrow gaps, of up to 0.3 eV, and an optical one of 0.75 eV. A zero can also be false where the real crystal has a lower symmetry."}, "notes": ["The calculation keeps the crystal's symmetry, so it could miss a gap that needs orbitals or charges to order, or atoms to pair."], "caution": "The crystal's structure or ground state is in some doubt; see the notes after the results.", "structure": {"cell": {"a": 3.833, "b": 16.19, "c": 10.888}, "sites": [["Ge", "4a", 0, 0.2322, 0], ["Nb", "4a", 0, 0.3504, 0.1838], ["Te", "4a", 0, 0.0238, 0.7353], ["Te", "4a", 0, 0.1121, 0.4961], ["Te", "4a", 0, 0.2745, 0.7614], ["Te", "4a", 0, 0.3802, 0.4574]], "relaxed_in": "r²SCAN+rVV10", "starting_structure": "a calculated one from the Alexandria database"}, "values": {"band_gap_eV": 0.0, "band_gap_with_spin_orbit_eV": null}, "ground_state": {"method": "r²SCAN+rVV10", "program": "dft", "energy_above_hull_meV_per_atom": 57, "band_gap_eV": 0.0, "band_gap_with_spin_orbit_eV": 0.0, "magnetic_order": "none"}, "notes_on_the_results": {"notes": ["HSE06 with spin–orbit coupling wasn't run, since so plain a metal would have no gap with it either.", "The remaining notes are on the crystal's structure and ground state.", "Started from a learned potential's guess instead, DFT relaxes the crystal into another form, with space group Cmc2_1 and 28.74 Å³ per atom, which is 5 meV per atom lower."]}, "run_times": {"this_property": ["HSE06 single point with band energies (12 atoms, 81 k-points, bands at 12 k-points): 58 s on 16 vCPUs (AMD EPYC).", "HSE06 single point (12 atoms, 81 k-points): 74 s on 16 vCPUs (Intel Xeon).", "Together these used 35 vCPU-minutes."]}}